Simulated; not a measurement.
{"formula": "MgPd14Ga", "space_group": "P4/mmm", "property": "plasma frequency and Fermi velocity", "method": {"name": "r²SCAN", "program": "The DFT code and BoltzTraP2 26.3.1", "known_error": "In our tests on 28 metals, its plasma frequencies missed the measured ones by 13% in the median and were mostly too high, most of all in the magnets Fe and FeSn, at 1.7 and 2.6 times the measured."}, "notes": ["BoltzTraP2 interpolated the bands from 3672 irreducible k-points. The sums over the Fermi surface are at 300 K, without spin–orbit coupling. The plasma frequency is Drude's, unscreened. All electrons are taken to have one mean free path λ, which isn't calculated. Correlations that make electrons heavier are left out."], "structure": {"cell": {"a": 5.539, "c": 7.761}, "sites": [["Mg", "1a", 0, 0, 0], ["Pd", "1b", 0, 0, 0.5], ["Pd", "1d", 0.5, 0.5, 0.5], ["Pd", "2e", 0, 0.5, 0.5], ["Pd", "2f", 0, 0.5, 0], ["Pd", "8r", 0.2518, 0.2518, 0.2454], ["Ga", "1c", 0.5, 0.5, 0]], "relaxed_in": "r²SCAN", "starting_structure": "a calculated one from the Alexandria database"}, "values": {"plasma_frequency_eV": 4.46, "rms_fermi_velocity_1e5_m_per_s": 3.32, "resistivity_times_mean_free_path_1e-16_ohm_m2": 9.72, "lowest_plasma_frequency_eV": 4.06, "highest_plasma_frequency_eV": 4.66, "resistivity_times_mean_free_path_along_best_axis_1e-16_ohm_m2": 9.11, "resistivity_times_mean_free_path_along_worst_axis_1e-16_ohm_m2": 11.2}, "ground_state": {"method": "r²SCAN", "program": "dft", "energy_above_hull_meV_per_atom": 16, "magnetic_order": "none"}, "notes_on_the_results": {"notes": ["The plasma frequency is 4.66 eV in the ab plane and 4.06 along c, with a root mean square of 4.46. On their own k-mesh, these sums have 1.03 states per eV and atom at the Fermi level.", "The resistivity times λ is 9.11 × 10⁻¹⁶ Ω m² in the ab plane and 11.2 along c, with a harmonic mean of 9.72."]}, "run_times": {"this_property": ["r²SCAN single point with band energies, 20 runs (16 atoms, 245 k-points): from 9 s (bands at 40 k-points) to 72 s (bands at 320 k-points) on 16 vCPUs, summing to 11 min.", "BoltzTraP2, band interpolation and Boltzmann transport, 5 runs (16 atoms): from 6 s (16 bands, 40 irreducible k-points) to 31 s (17 bands, 1,404 irreducible k-points) on 4 vCPUs (AMD EPYC), summing to 72 s.", "BoltzTraP2, band interpolation and Boltzmann transport (16 atoms, 17 bands, 3,672 irreducible k-points): 96 s on 32 vCPUs (AMD EPYC).", "Together these used 3.9 vCPU-hours."]}}